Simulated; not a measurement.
{"formula": "TlBa6Te2I3", "space_group": "C2/m", "property": "electric field gradients and quadrupole couplings", "method": {"name": "r²SCAN+rVV10", "program": "dft", "known_error": "In our tests on 74 crystals, 83 quadrupole couplings of various elements lay typically 10% from the measured ones, and within 25% four times in five, though small ones can be far off."}, "notes": ["The gradients are for atoms at rest. Vzz is the tensor's principal value of largest size. A coupling is the size of eQVzz/h, for the isotope's tabulated quadrupole moment Q (Stone, IAEA, INDC(NDS)-0833, 2021). A site's number counts its element's sites in the structure's order.", "Spin–orbit coupling is left out, which can move the gradients at and beside Tl, Te and I. In our tests it moved some heavy elements' by next to nothing, and Bi's in Bi₂Se₃ by over half.", "We haven't compared a gradient at Tl with measurement, so the known error doesn't cover it."], "structure": {"cell": {"a": 8.721, "b": 15.084, "c": 8.578, "beta": 109.67}, "sites": [["Tl", "2a", 0, 0, 0], ["Ba", "4i", 0.247, 0, 0.7693], ["Ba", "8j", 0.2367, 0.162, 0.2257], ["Te", "4g", 0, 0.3345, 0], ["I", "2d", 0, 0.5, 0.5], ["I", "4h", 0, 0.175, 0.5]], "relaxed_in": "r²SCAN+rVV10", "starting_structure": "a calculated one from the Alexandria database"}, "values": {"sites": {"Tl": {"Vzz_1e21_V_per_m2": 6.52, "asymmetry": 0.17}, "Ba1": {"Vzz_1e21_V_per_m2": -4.78, "asymmetry": 0.39, "isotope": "137Ba", "quadrupole_coupling_size_MHz": 27.3, "highest_NQR_line_MHz": 14.0}, "Ba2": {"Vzz_1e21_V_per_m2": -4.46, "asymmetry": 0.47, "isotope": "137Ba", "quadrupole_coupling_size_MHz": 25.4, "highest_NQR_line_MHz": 13.2}, "Te": {"Vzz_1e21_V_per_m2": 3.7, "asymmetry": 0.0}, "I1": {"Vzz_1e21_V_per_m2": -5.15, "asymmetry": 0.16, "Vzz_axis": "at 44° to its shortest bond (to Ba)", "isotope": "127I", "quadrupole_coupling_size_MHz": 85.7, "highest_NQR_line_MHz": 25.6}, "I2": {"Vzz_1e21_V_per_m2": -4.22, "asymmetry": 0.16, "Vzz_axis": "at 39° to its shortest bond (to Ba)", "isotope": "127I", "quadrupole_coupling_size_MHz": 70.2, "highest_NQR_line_MHz": 20.9}}}, "ground_state": {"method": "r²SCAN+rVV10", "program": "dft", "energy_above_hull_meV_per_atom": 16, "magnetic_order": "none"}, "notes_on_the_results": {"notes": ["By Löwdin's projections, I1's p orbital along the axis of Vzz holds 1.77 electrons, and the two across it 1.77 each on average; I2's p orbital along the axis of Vzz holds 1.77 electrons, and the two across it 1.77 each on average. These counts move charge from anions to cations, so they compare only between sites with like neighbours, and to about 0.03 electron. In our tests an imbalance of under 0.2 electron followed the gradient poorly.", "At Tl, Ba1, Ba2 and Te, a coarser mesh of k-points may change the gradient by up to a quarter, or by 0.04 × 10²¹ V/m² where it is small.", "The remaining notes are on the crystal's structure and ground state.", "Spin–orbit coupling takes the ground state's density of states at the Fermi level from 0.36 to 0.27 per eV per atom."]}, "run_times": {"this_property": ["r²SCAN+rVV10 single point with electric field gradients, 2 runs (12 atoms): 39 s (192 k-points) and 58 s (360 k-points) on 16 vCPUs (Intel Xeon).", "r²SCAN+rVV10 single point (12 atoms, 192 k-points): 44 s on 16 vCPUs (Intel Xeon).", "Together these used 38 vCPU-minutes."]}}